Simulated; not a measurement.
{"formula": "CsSnPS4", "space_group": "Pnma", "property": "Seebeck coefficient against doping and temperature", "of": {"carriers": "electrons"}, "method": {"name": "Boltzmann equation at a constant relaxation time, on r²SCAN's bands with spin–orbit coupling and without rVV10", "program": "The DFT code and BoltzTraP2 26.3.1", "known_error": "In our only tests with gaps over 1 eV in r²SCAN, on three oxides and TiCoSb, whose gaps reach 2.2 eV, it fell short of all 14 measured coefficients, typically by a third. Our checks add no k-points between the lines that a note describes, so a value can occasionally be off by several times what they show, above all where many bands cross near an edge, as in a supercell."}, "notes": ["Each mass is that of one parabolic band with as many electrons and the same conductivity or Seebeck coefficient.", "While one sign of carrier conducts, the coefficient depends on how the relaxation time changes with energy, and not on its length. The second set of values has scattering in proportion to the density of states, which in doped crystals missed measurements by more, nearly always falling short, and sometimes had the wrong sign.", "The highest power factor is sought among the dopings of 10¹⁷ to 10²¹ per cm³ that give the coefficient the carriers' own sign, and leave the Fermi level within 0.5 eV of the gap.", "Doping only moves the Fermi level in the static crystal's bands, which is crude at 10²¹ per cm³. Phonon drag and polarons are left out, and whether the crystal can be so doped or so heated isn't calculated.", "The remaining notes are on the crystal's structure and ground state.", "The gap in r²SCAN+rVV10 is typically 20 to 30% too narrow, by our tests."], "caution": "Some of these results are doubtful; see the notes after them.", "structure": {"cell": {"a": 18.311, "b": 6.667, "c": 6.194}, "sites": [["Cs", "4c", 0.204, 0.25, 0.1156], ["Sn", "4c", 0.5009, 0.25, 0.7867], ["P", "4c", 0.4043, 0.25, 0.3093], ["S", "4c", 0.0169, 0.25, 0.1445], ["S", "4c", 0.3522, 0.25, 0.5955], ["S", "8d", 0.1217, 0.4992, 0.6351]], "relaxed_in": "r²SCAN+rVV10", "starting_structure": "a calculated one from the Materials Project"}, "values": {"net_doping_per_cm3": [1e+18, 1e+19, 1e+20, 1e+21], "seebeck_coefficient_microvolt_per_K": {"300 K": [-613, -415, -221, -45], "600 K": [-676, -477, -279, -91], "900 K": [-711, -513, -315, -122]}, "seebeck_coefficient_with_scattering_by_density_of_states_microvolt_per_K": {"300 K": [-578, -381, -196, -36], "600 K": [-658, -460, -264, -67], "900 K": [-690, -491, -293, -92]}, "seebeck_coefficient_by_axis_microvolt_per_K": {"a": {"300 K": [-614, -415, -213, -28], "600 K": [-667, -468, -270, null], "900 K": [-720, -522, -326, null]}, "b": {"300 K": [-576, -378, -185, -66], "600 K": [-669, -471, -277, -128], "900 K": [-734, -536, -341, -167]}, "c": {"300 K": [-618, -420, -226, -43], "600 K": [-677, -479, -280, -85], "900 K": [-708, -509, -311, -114]}}, "conductivity_over_relaxation_time_1e18_per_ohm_m_s": {"300 K": [0.031, 0.31, 3.0, 23], "600 K": [0.026, 0.26, 2.5, 21], "900 K": [0.022, 0.22, 2.2, 19]}, "conductivity_over_relaxation_time_by_axis_1e18_per_ohm_m_s": {"a": {"300 K": [0.0049, 0.049, 0.49, 2.8], "600 K": [0.0039, 0.039, 0.38, null], "900 K": [0.0034, 0.033, 0.33, null]}, "b": {"300 K": [0.012, 0.12, 1.1, 5.8], "600 K": [0.0083, 0.083, 0.79, 6.7], "900 K": [0.0075, 0.075, 0.73, 7.0]}, "c": {"300 K": [0.075, 0.75, 7.3, 59], "600 K": [0.065, 0.65, 6.4, 53], "900 K": [0.056, 0.56, 5.5, 46]}}, "undoped_seebeck_coefficient_microvolt_per_K": {"900 K": -107}, "undoped_seebeck_coefficient_with_scattering_by_density_of_states_microvolt_per_K": {"900 K": -9}, "undoped_seebeck_coefficient_by_axis_microvolt_per_K": {"a": {"900 K": -1144}, "b": {"900 K": 202}, "c": {"900 K": -123}}, "undoped_conductivity_over_relaxation_time_1e18_per_ohm_m_s": {"900 K": 2.9e-05}, "undoped_conductivity_over_relaxation_time_by_axis_1e18_per_ohm_m_s": {"a": {"900 K": 2.5e-06}, "b": {"900 K": 1.2e-05}, "c": {"900 K": 7.2e-05}}, "undoped_carriers_of_each_sign_per_cm3": {"900 K": 700000000000000.0}, "fermi_level_above_the_conduction_band_bottom_eV": {"300 K": [-0.12, -0.06, 0.0, 0.13], "600 K": [-0.3, -0.18, -0.05, 0.12], "900 K": [-0.49, -0.31, -0.13, 0.1]}, "conductivity_mass_in_electron_masses": {"300 K": [0.92, 0.92, 0.95, 1.2], "600 K": [1.1, 1.1, 1.1, 1.3], "900 K": [1.3, 1.3, 1.3, 1.5]}, "seebeck_mass_in_electron_masses": {"300 K": [2.5, 2.5, 2.5, 1.5], "600 K": [2.1, 2.0, 2.0, 1.6], "900 K": [1.8, 1.8, 1.8, 1.5]}, "highest_power_factor_over_relaxation_time_1e10_W_per_m_K2_s": {"300 K": 16, "600 K": 25, "900 K": 32}, "doping_at_that_power_factor_per_cm3": {"300 K": 2e+20, "600 K": 3e+20, "900 K": 5e+20}, "seebeck_coefficient_at_that_power_factor_microvolt_per_K": {"300 K": -171, "600 K": -178, "900 K": -181}, "gap_of_these_bands_eV": 2.12}, "ground_state": {"method": "r²SCAN+rVV10", "program": "dft", "energy_above_hull_meV_per_atom": 16, "magnetic_order": "none"}, "notes_on_the_results": {"notes": ["The bands have a gap of 2.12 eV, against a gap of 2.13 eV without spin–orbit coupling.", "The sums count the calculated bands' states within 1.2 eV of the band edges, with BoltzTraP2's limit on the Fermi function's argument (fd._FD_XMAX) set to 60. For the second set, our script finds the mean squared velocity at each energy in bins of 0.005 meV, on up to eight randomly shifted k-meshes.", "BoltzTraP2 interpolated the bands from 396 k-points that symmetry leaves distinct, and misses further points near the edges by about 1 meV. The crystal's lattice planes lie up to 18.3 Å apart, so each k-point near a band edge was put on a line of 16 across the zone, at right angles to those planes. As a check, the sums were repeated with lines of half as many, and with a Fourier series that is smoother from one line to the next, each time with other random shifts. That changes the given tables of Seebeck coefficients and conductivities by 5% or less, with a coefficient's size taken as at least 86 μV/K and at most 500. Any that it changes by over 5%, or doesn't give, is null, as is an axis's coefficient wherever its conductivity is. So is any mass or power factor that rests on one, or itself changes by over 10%, or whose best doping isn't settled.", "The undoped values hang on the gap, and the coefficient above all on the assumption that electrons and holes have the same relaxation time. At 900 K they hold only for a perfect crystal, since a real one's defects can outnumber so few carriers. At 300 and 600 K so few carriers cross the gap that they aren't given.", "The values without an axis are for grains of all orientations side by side. It can conduct under 5% as well along a as it does at best, so the coefficient there is of little use.", "The remaining notes are on the crystal's structure and ground state.", "The crystal's relaxation moved far from the starting structure."]}, "run_times": {"this_property": ["r²SCAN single point (28 atoms, 12 k-points): 16 s on 4 vCPUs (AMD EPYC).", "r²SCAN single point (28 atoms, 60 k-points): 12 s on 16 vCPUs (AMD EPYC).", "r²SCAN single point with band energies, 3 runs (28 atoms, 12 k-points): from 15 s (bands at 32 k-points) to 18 s (bands at 33 k-points) on 16 vCPUs (AMD EPYC), summing to 50 s.", "r²SCAN single point with band energies, 3 runs (28 atoms, 12 k-points): from 20 s (bands at 6 k-points) to 22 s (bands at 5 k-points) on 4 vCPUs (AMD EPYC), summing to 62 s.", "r²SCAN+SOC single point with band energies, 3 runs (28 atoms, 12 k-points): from 42 s (bands at 18 k-points) to 3.2 min (bands at 87 k-points) on 16 vCPUs (Intel Xeon), summing to 5.7 min.", "r²SCAN+SOC single point with band energies, 2 runs (28 atoms, 12 k-points): 6.4 min (bands at 128 k-points) and 7.5 min (bands at 129 k-points) on 16 vCPUs (Intel Xeon).", "BoltzTraP2, band interpolation and Boltzmann transport, 3 runs (28 atoms, 26 bands): from 13 s (210 irreducible k-points) to 29 s (396 irreducible k-points) on 4 vCPUs (Intel Xeon), summing to 61 s.", "Together these used 5.6 vCPU-hours."]}}